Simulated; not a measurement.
{"formula": "BaAg10In2", "space_group": "Fmmm", "property": "relaxed structure and formation energy", "method": {"name": "r²SCAN", "program": "dft", "known_error": "On alloys and other crystals with few anions or none in our tests, it missed measured formation enthalpies by 0.05 eV per atom and volumes by 1.5% on average. Its competing phases and elements may have used any of our builds. Put on one zero, their energies agreed within 0.13 meV per atom in nine of ten, but about one magnetic run in fifty ended in another state."}, "notes": ["A learned potential took the relaxation's first steps, and DFT finished it. No distortion of lower symmetry was looked for, except any that an order of spins or orbitals brings, so the crystal may be unstable against one.", "The hull is built from a list of measured and predicted phases of these elements, in the same method. Most of those were relaxed by a learned potential and then loosely by DFT, which in a few left the potential's cell as it was.", "In our tests the cohesive energies of 22 transition metals missed by 0.4 eV per atom on average, and a compound carries its elements' errors in proportion.", "The states at the Fermi level are averaged over about 0.1 eV.", "A label such as Ag1 counts that element's sites, in the structure's order.", "The formation energy is relative to bcc Ba, fcc Ag and tetragonal In.", "Our list of phases has no other structure of this formula, so none was compared."], "structure": {"cell": {"a": 5.642, "b": 13.339, "c": 14.27}, "sites": [["Ba", "4a", 0, 0, 0], ["Ag", "8e", 0.25, 0.25, 0], ["Ag", "16m", 0, 0.1133, 0.3892], ["Ag", "16m", 0, 0.1827, 0.1731], ["In", "8d", 0.25, 0, 0.25]], "relaxed_in": "r²SCAN", "before_relaxation": {"source": "a guess, made by putting other elements into a known structure and scaling its cell", "space_group": "Fmmm", "cell": {"a": 5.636, "b": 13.692, "c": 14.382}, "sites": [["Ba", "4a", 0, 0, 0], ["Ag", "8e", 0.25, 0.25, 0], ["Ag", "16m", 0, 0.1084, 0.3846], ["Ag", "16m", 0, 0.1716, 0.1776], ["In", "8d", 0.25, 0, 0.25]]}}, "values": {"formation_energy_eV_per_atom": -0.079, "energy_above_hull_meV_per_atom": 72, "cohesive_energy_eV_per_atom": 2.81, "band_gap_eV": 0.0, "states_at_fermi_level_per_eV_per_atom": 0.29, "unenhanced_sommerfeld_coefficient_mJ_per_K2_per_mol_of_atoms": 0.68, "density_g_per_cm3": 8.94, "volume_Å3_per_atom": 20.65, "magnetic_order": "none", "dimensions_of_bonding": 3, "is_polar": false, "nearest_neighbours_Å": {"Ag–Ag": 2.8, "In–In": 2.82, "Ba–Ag": 3.47}, "neighbours": {"Ba": "16 Ag (4 at 3.47, 8 at 3.57 and 4 at 3.62 Å) and 4 In at 3.84 Å", "Ag1": "10 Ag (4 at 2.80, 2 at 2.82 and 4 at 2.98 Å) and 2 Ba at 3.62 Å [icosahedron]", "Ag2": "8 Ag at 2.80 to 3.22 Å, 2 In at 2.87 Å and 2 Ba at 3.57 Å [distorted icosahedron]", "Ag3": "9 Ag at 2.84 to 3.34 Å, 2 In at 3.02 Å and 1 Ba at 3.47 Å", "In": "2 In at 2.82 Å, 8 Ag (4 at 2.87 and 4 at 3.02 Å) and 2 Ba at 3.84 Å [icosahedron]"}, "lowest_mixture_of_other_formulas": [{"formula": "Ag", "share_of_atoms": 0.769}, {"formula": "BaIn2", "space_group": "Imma", "share_of_atoms": 0.231, "formation_energy_eV_per_atom": -0.655, "structure_is_from": "the Materials Project"}], "energy_above_that_mixture_meV_per_atom": 72}, "notes_on_the_results": {"notes": ["No lower state came from starting with parallel spins."]}, "run_times": {"relaxation_and_ground_state": ["The learned potential PET-MAD, first guess at the structure, which DFT may not use (13 atoms): 10 s on 4 vCPUs (AMD EPYC).", "r²SCAN single point, 2 runs (13 atoms): 18 s (32 k-points, spin-polarised) and 22 s (160 k-points, light settings) on 4 vCPUs (Intel Xeon).", "r²SCAN single point, 3 runs (13 atoms): from 8 s (160 k-points, spin-polarised, light settings) to 26 s (320 k-points) on 16 vCPUs, summing to 49 s.", "r²SCAN relaxation (13 atoms, 160 k-points, 5 steps): 24 s on 16 vCPUs (Intel Xeon).", "r²SCAN single point with band energies (13 atoms, 160 k-points, bands at 160 k-points): 54 s on 16 vCPUs (Intel Xeon).", "Together these used 37 vCPU-minutes."]}}